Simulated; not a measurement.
{"defect": "interstitial H", "place": "8.5 Å from the electrode's outer plane at interface 2, in the orthorhombic Hf₀.₅Zr₀.₅O₂", "stack": "orthorhombic Hf₀.₅Zr₀.₅O₂ between W(001) electrodes with 6.0 more O per nm²", "series": ["Interstitial H, in a stack of orthorhombic Hf₀.₅Zr₀.₅O₂ between W(001) electrodes with 6.0 more O per nm², by its depth", "Interstitials in the middle of the oxide, in a stack of orthorhombic Hf₀.₅Zr₀.₅O₂ between W(001) electrodes with 6.0 more O per nm², by the element", "Interstitial H in the middle of the oxide, for orthorhombic Hf₀.₅Zr₀.₅O₂ between electrodes, by the electrode"], "model": "The clean cell has 274 atoms and an area of 133 Å², with sides of 11.4 and 11.7 Å. It repeats the electrode and the oxide with no vacuum, so it's a shorted capacitor with two interfaces, whose outer planes of metal are 18.6 Å apart. The electrode is 6 atomic planes of bcc W(001). It's strained by +3.0% and −1.2% in the plane, to fit the oxide, which has r²SCAN's lattice. The oxide has 8 O atoms beyond its formula for each interface. Its interior is polarised across the layers, from interface 2 towards interface 1, and its planes of Hf and Zr alternate. From interface 1 to 2, its planes of 10 cations have 18, 20, 20, 20, 20, 20 and 18 O atoms before, between and after them. The learned potential PET-MAD annealed its faces from 2200 K, with springs that kept the electrode whole and the layers from mixing. r²SCAN took the lowest of 3 such stacks, tried 14 local disturbances on it (none of the last round lowered it by over 0.06 eV), and relaxed its atoms and period. It is one model, and a real interface has many structures. ", "method": "Plane-wave PAW DFT, with waves that fade out about a cutoff of 510 eV and end at 561, a shifted 2×2×1 k-mesh and 0.2 eV of Gaussian smearing, extrapolated to none. The meta-GGA r²SCAN and the screened hybrid HSE06 each relaxed all the atoms, and the meta-GGA LAK is a single point on r²SCAN's structures. Each functional's last run had a search for lower electronic states, and a free spin unless a note says otherwise. A hybrid gives the oxide the widest gap of these, and is the least suited to the metal. The learned potential PET-MAD relaxed 25 starts at this site. r²SCAN relaxed 3 of the resulting forms, and then the lowest with its ions moved as for a higher and a lower charge. HSE06 began from r²SCAN's lowest, from any near rival of another charge, and with those moves if a level lay near the Fermi level. Before r²SCAN's lowest form was chosen, another learned potential relaxed 64 distortions of the best so far, and r²SCAN relaxed 3 of the new forms that it gave. The lattice is the clean stack's. Every formation energy includes r²SCAN's step to a 4×4×1 mesh, which is −0.00 eV. The oxide's band edges are its bulk's in the same functional, lined up by the potential at its inner atoms. The cell is neutral, so any charge on the defect comes from the electrodes, whose Fermi level sets it. Every value is for this cell's 7.5 × 10¹³ defects per cm², with no correction to a lone defect. Inside the oxide that density favours smaller charges, lowers a positive defect's levels and raises a negative one's. No value has vibrations or temperature.", "known_errors": "Against 10 measured barriers for electrons, in stacks with stoichiometric interfaces, HSE06 was 1.34 eV off on average (42% of their size), mostly too low. That failed our check, as it did no better between like cases than predicting no change. Against 8 measured barriers for electrons, in stacks with oxidised interfaces, HSE06 was 0.80 eV off on average (25% of their size), mostly too low. That failed our check, as it did no better between like cases than predicting no change. A defect's shift of the barrier had the measured sign in 9 of 9 cases in HSE06, as a median over sites, though 7 of those medians were under 0.1 eV. No formation energy or size of a shift was checked. Where this model's barriers differ from a real gate's, a defect inside the oxide can take another charge there, and its energy differs by about its charge times that. In r²SCAN, doubling the cell's area (at one k-point) lowered the formation energies of charged defects inside the oxide by 0.07 to 0.21 eV in HfO₂ (four cases, averaging 3.5% of their mean size) and by 0.4 to 0.5 eV in SiO₂ (three, 23%). It moved two in amorphous Al₂O₃ by −0.1 and +0.7 eV, the second of which had rebuilt the small cell's glass, and two at an interface by up to 0.06 eV. A harder search, from other random starts, agreed within 0.02 eV in 22 of 23 sampled cases, and lowered one O vacancy in a glass by 1.4 eV (23%). Both used only PET-MAD. Further starts from another learned potential lowered 5 of 50 cases by over 0.1 eV, by a median of 0.4 eV (19%) and up to 4.8, and the method says whether this case had those. No search annealed, so a lower form can still be missed, above all in a glass.", "notes": ["Only places within 3 to 4 Å of one void were tried."], "conventions": "A formation energy exchanges atoms with H₂ molecules. Edges and peaks count from the Fermi level, and the near atoms' places from the defect, with z rising through the oxide from interface 1 to 2. The barrier runs from the Fermi level to the oxide's conduction edge, and HSE06's is for its own relaxed stack. The bands' shift fades towards a far electrode because the two are shorted. A peak is one in the density of Kohn–Sham states on the oxide's atoms near the defect, between −5 and +2.8 eV, and isn't a charge transition level. An orbital of both spins that lay wholly on those atoms would count as two states. The defect's charge state counts from the clean site, and is inferred from the count of electrons, the spin and the electrode's gain of Bader electrons, where those agree. Other charge states are given if they were found within 0.7 eV in r²SCAN, or 0.35 in HSE06. The electrode's gain is a tenth to four fifths of the charge, since the oxide's polarisation offsets part of it, and its outer layer can take part.", "formation_energy_eV": {"HSE06": 0.89, "LAK": 1.1, "r²SCAN": 0.98}, "inferred_charge_state": {"HSE06": "+1", "LAK": "+1", "r²SCAN": "+1"}, "other_charge_states_found_eV_higher": {"HSE06": {"−1": 0.34}, "LAK": {"−1": 0.13}, "r²SCAN": {"−1": 0.19}}, "electron_barrier_of_the_clean_interface_eV": {"HSE06": 2.02, "LAK": 1.74, "r²SCAN": 1.69}, "agreement_of_the_functionals": {"formation_energy": "the same sign in all, with a spread of 0.21 eV, or 21% of its mean size"}, "relaxed_structure": {"HSE06": {"bonds_angstrom": {"H275": {"O171": 0.97}}, "largest_move_of_a_host_atom_angstrom": {"within 5 Å": 0.2, "beyond": 0.11}, "near_atoms_angstrom": {"H275": [0.0, 0.0, 0.0], "O171": [-0.14, 0.9, -0.33], "O160": [0.76, -1.59, -0.95], "O170": [-1.89, -1.01, -0.36], "Zr151": [0.58, 0.0, -2.35], "Hf180": [-2.16, 1.03, 0.49], "O199": [-1.3, 0.01, 2.11], "O166": [2.29, 0.55, -0.95], "O190": [0.7, -1.89, 1.58], "O195": [2.19, 0.32, 1.6], "Hf183": [1.69, 2.11, 0.37], "Hf181": [-0.83, -2.64, 0.34], "Hf184": [2.48, -1.36, 0.31], "O202": [0.42, 2.1, 2.02], "Zr211": [0.57, 0.06, 2.89], "O139": [-1.36, -0.01, -2.93], "O142": [0.52, 2.06, -2.81]}}, "r²SCAN": {"bonds_angstrom": {"H275": {"O171": 0.97}}, "largest_move_of_a_host_atom_angstrom": {"within 5 Å": 0.2, "beyond": 0.11}}}, "other_minima_without_the_electronic_search": {"HSE06": [{"eV_higher": 0.34, "bonded_to": "two Zr and one Hf"}], "r²SCAN": [{"eV_higher": 0.1, "bonded_to": "one O"}, {"eV_higher": 0.16, "bonded_to": "one Hf, one O and one Zr"}, {"eV_higher": 0.19, "bonded_to": "two Zr and one Hf"}]}, "electrons": {"HSE06": {"oxide_edges_nearest_the_defect_in_the_clean_stack_eV": {"valence": -3.71, "conduction": 1.86}, "those_edges_as_the_layer_of_defects_shifts_them_eV": {"valence": -3.87, "conduction": 1.69}, "peaks_that_it_adds_in_that_gap": "none found", "bader_electrons_gained_by_the_electrode": 0.39, "bader_charges": {"H275": 0.58, "O171": -1.32}, "their_changes_from_the_clean_stack": {"O171": 0.05}, "spin_on_the_near_atoms_muB": 0.0, "shift_of_the_oxide's_bands_eV_by_distance_from_that_interface": {"4 Å": -0.13, "6 Å": -0.15, "10 Å": -0.18, "12 Å": -0.15, "15 Å": -0.1}}, "LAK": {"oxide_edges_nearest_the_defect_in_the_clean_stack_eV": {"valence": -3.05, "conduction": 1.53}, "those_edges_as_the_layer_of_defects_shifts_them_eV": {"valence": -3.21, "conduction": 1.37}, "peaks_that_it_adds_in_that_gap": "none found", "bader_electrons_gained_by_the_electrode": 0.39, "bader_charges": {"H275": 0.56, "O171": -1.31}, "their_changes_from_the_clean_stack": {"O171": 0.06}, "spin_on_the_near_atoms_muB": 0.0, "shift_of_the_oxide's_bands_eV_by_distance_from_that_interface": {"4 Å": -0.13, "6 Å": -0.15, "10 Å": -0.17, "12 Å": -0.14, "15 Å": -0.09}}, "r²SCAN": {"oxide_edges_nearest_the_defect_in_the_clean_stack_eV": {"valence": -2.96, "conduction": 1.49}, "those_edges_as_the_layer_of_defects_shifts_them_eV": {"valence": -3.11, "conduction": 1.34}, "peaks_that_it_adds_in_that_gap": "none found", "bader_electrons_gained_by_the_electrode": 0.38, "bader_charges": {"H275": 0.57, "O171": -1.3}, "their_changes_from_the_clean_stack": {"O171": 0.05}, "spin_on_the_near_atoms_muB": 0.0, "shift_of_the_oxide's_bands_eV_by_distance_from_that_interface": {"4 Å": -0.12, "6 Å": -0.14, "10 Å": -0.16, "12 Å": -0.14, "15 Å": -0.08}}}, "run_times": ["search of the defect's forms with the learned potential PET-MAD (275 atoms): 367 s on 16 vCPUs (AMD EPYC).", "relaxation with r²SCAN, 9 runs (274 to 275 atoms): 97 to 1,586 s each on 32 vCPUs (AMD EPYC, Intel Xeon).", "single point with r²SCAN, 5 runs (274 to 275 atoms): 329 to 1,518 s each on 32 vCPUs (AMD EPYC, Intel Xeon).", "relaxations with a learned potential, and not DFT (275 atoms): 13 s on one shared H100.", "single point with HSE06, 4 runs (274 to 275 atoms): 232 to 322 s each on one H200.", "relaxation with HSE06 (274 atoms): 59 s on one H100.", "relaxation with HSE06, 2 runs (275 atoms): 62 to 88 s each on one H200.", "single point with LAK, 3 runs (274 to 275 atoms): 2,084 to 4,591 s each on 32 vCPUs (AMD EPYC, Intel Xeon)."]}